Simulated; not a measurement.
{"series": "Crystals of M(dmap)2Cl (dmap is CN(C)CC(C)[O-])", "what_changes": "the metal M, or the crystal's form", "about": "These values are gathered from the members' own records, and the series may have further members that aren't given here. A pair of members is compared in the methods that have both. The methods disagree on it if two put it in opposite orders, each by more than any stated margin, and it's otherwise too close to tell if one is within that margin. Signs are counted likewise. A percentage is null where the mean size is within the margin. Agreement between methods doesn't show that they're right.", "quantities": [{"quantity": "the static energy of sublimation, in kJ/mol", "methods_and_checks": ["Plane-wave PAW DFT in VASP 6.6.1, at 520 eV, without spin–orbit coupling. rev-vdW-DF2 relaxed the crystal, with its cell and in its starting symmetry unless a mode at Γ proved clearly unstable, and the free molecule. r²SCAN-D4, r²SCAN+rVV10 and, in all but the dearest crystals, PBE0-D4 are single points on those structures. The compound is taken to stay this crystal and to evaporate whole: melting, other crystal forms, the loss of a ligand and decomposition weren't calculated, so a value doesn't show that it can be sublimed. In a check against measurements, rev-vdW-DF2 met our marks for enthalpies and temperatures, but missed our mark for changes between like compounds. They're mostly halides, carbonyls, cyclopentadienyls and β-diketonates, with no amide or alkoxide. Some vibrations, single points and gases' shapes were redone after its first scores. On 69 measured crystals the enthalpy's mean error was 13% in rev-vdW-DF2, 13% in r²SCAN-D4, 19% in r²SCAN+rVV10 and 11% in PBE0-D4, with biases of +8%, +3%, +17% and +3%. Part of that is the measurements', as two of one compound differ by 13% on average, in the 39 that have several. In rev-vdW-DF2 the change between 92 like pairs was off by 14 kJ/mol (81% of its mean size), with the right sign in 40 of the 53 changes of 10 kJ/mol or more. On 29, the kelvins at which a measured pressure is reached were off by 8%, 12%, 8% and 12%, in that order of methods, and the pressures by a mean 1.0, 1.6, 1.0 and 1.7 powers of ten. For the 16 metal-organics, hypothetical packings included, log10 of the calculated pressure over the measured one averaged +1.2, +1.9, +0.1 and +2.4, and 9 M(acac)3's entropies of sublimation were 12 to 20% too high, which r²SCAN+rVV10's high enthalpies offset. Hypothetical packings were off by 24% in 25 enthalpies and 15% in 6 temperatures, in rev-vdW-DF2. The worst temperature, ZrBr4's, was off by -44%."], "members": [{"member": "Ga(dmap)2Cl in P-1, COD 7051961", "rev-vdW-DF2": 115.5, "r²SCAN-D4": 106.8, "r²SCAN+rVV10": 120.4, "PBE0-D4": 102.8}, {"member": "In(dmap)2Cl in P-1, hypothetical, packed as its analogue in COD 7051961", "rev-vdW-DF2": 113.9, "r²SCAN-D4": 104.1, "r²SCAN+rVV10": 118.9, "PBE0-D4": 101.0}], "agreement": {"margin": 2.0, "all methods": {"on_each_member's_sign": {"agree": 2, "disagree": 0}, "on_each_pair's_order": {"agree": 0, "disagree": 0, "too_close_to_tell": 1}}, "r²SCAN-D4 against rev-vdW-DF2": {"on_each_member's_sign": {"agree": 2, "disagree": 0}, "on_each_pair's_order": {"agree": 0, "disagree": 0, "too_close_to_tell": 1}, "mean_difference": -9.25, "mean_absolute_difference_as_percent_of_the_mean_size": 8.1, "mean_absolute_difference_in_changes_between_members_as_percent_of_their_mean_size": null}, "r²SCAN+rVV10 against rev-vdW-DF2": {"on_each_member's_sign": {"agree": 2, "disagree": 0}, "on_each_pair's_order": {"agree": 0, "disagree": 0, "too_close_to_tell": 1}, "mean_difference": 4.95, "mean_absolute_difference_as_percent_of_the_mean_size": 4.3, "mean_absolute_difference_in_changes_between_members_as_percent_of_their_mean_size": null}, "PBE0-D4 against rev-vdW-DF2": {"on_each_member's_sign": {"agree": 2, "disagree": 0}, "on_each_pair's_order": {"agree": 0, "disagree": 0, "too_close_to_tell": 1}, "mean_difference": -12.8, "mean_absolute_difference_as_percent_of_the_mean_size": 11.2, "mean_absolute_difference_in_changes_between_members_as_percent_of_their_mean_size": null}}}]}